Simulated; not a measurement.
{"series": "Dopants on 6.25% of the Al sites of AlN (3.0×10²¹ cm⁻³)", "what_changes": "the dopant", "about": "These values are gathered from the members' own records, and the series may have further members that aren't given here. A pair of members is compared in the methods that have both. The methods disagree on it if two put it in opposite orders, each by more than any stated margin, and it's otherwise too close to tell if one is within that margin. Signs are counted likewise. A percentage is null where the mean size is within the margin. Agreement between methods doesn't show that they're right.", "quantities": [{"quantity": "free electrons for each dopant, with holes negative", "methods_and_checks": ["Plane-wave PAW calculations in VASP 6.6.1 (our patched build) of ordered supercells with the undoped lattice, on r²SCAN's structures (with rVV10 in a layered host), with no spin–orbit coupling. Our own script unfolds their bands onto the host's."], "members": [{"member": "C", "note": "It lowers its site's symmetry to the point group m. In HSE06, r²SCAN, TASK and LAK it has a moment. In HSE06, r²SCAN, TASK and LAK other states lie between the host's edges, so the cell's own gap is narrower.", "HSE06": 0.0, "r²SCAN": 0.0, "TASK": 0.0, "LAK": 0.0}, {"member": "Si", "note": "Another site or form lies close, and the other methods might prefer it. In HSE06, r²SCAN, TASK and LAK its carriers are neither clearly free nor clearly bound. In HSE06, r²SCAN, TASK and LAK a band edge isn't well defined."}, {"member": "Ge", "note": "In HSE06, TASK and LAK it has a moment. In HSE06, r²SCAN, TASK and LAK its carriers are neither clearly free nor clearly bound. In HSE06, r²SCAN, TASK and LAK a band edge isn't well defined."}, {"member": "Sn", "note": "In HSE06, r²SCAN, TASK and LAK it has a moment. In r²SCAN and TASK its carriers are neither clearly free nor clearly bound. In HSE06, r²SCAN, TASK and LAK a band edge isn't well defined.", "HSE06": 0.0, "LAK": 0.0}], "agreement": {"margin": 0.15, "all methods": {"on_each_member's_sign": {"agree": 0, "disagree": 0, "too_close_to_tell": 2}, "on_each_pair's_order": {"agree": 0, "disagree": 0, "too_close_to_tell": 1}}, "LAK against HSE06": {"on_each_member's_sign": {"agree": 0, "disagree": 0, "too_close_to_tell": 2}, "on_each_pair's_order": {"agree": 0, "disagree": 0, "too_close_to_tell": 1}, "mean_difference": 0.0, "mean_absolute_difference_as_percent_of_the_mean_size": null, "mean_absolute_difference_in_changes_between_members_as_percent_of_their_mean_size": null}}}, {"quantity": "the gap between the cell's own filled and empty bands, at the undoped lattice, in eV", "methods_and_checks": ["Plane-wave PAW calculations in VASP 6.6.1 (our patched build) of ordered supercells with the undoped lattice, on r²SCAN's structures (with rVV10 in a layered host), with no spin–orbit coupling. Our own script unfolds their bands onto the host's. It's over the k-points that were run, and counts the dopant's own bands. It's negative where they overlap, and isn't given where the carriers are clearly free or a band is partly filled."], "members": [{"member": "C", "note": "It lowers its site's symmetry to the point group m. In HSE06, r²SCAN, TASK and LAK it has a moment. In HSE06, r²SCAN, TASK and LAK other states lie between the host's edges, so the cell's own gap is narrower.", "HSE06": 2.25, "r²SCAN": 1.624, "TASK": 2.181, "LAK": 1.905}, {"member": "Si", "note": "Another site or form lies close, and the other methods might prefer it. In HSE06, r²SCAN, TASK and LAK its carriers are neither clearly free nor clearly bound. In HSE06, r²SCAN, TASK and LAK a band edge isn't well defined."}, {"member": "Ge", "note": "In HSE06, TASK and LAK it has a moment. In HSE06, r²SCAN, TASK and LAK its carriers are neither clearly free nor clearly bound. In HSE06, r²SCAN, TASK and LAK a band edge isn't well defined."}, {"member": "Sn", "note": "In HSE06, r²SCAN, TASK and LAK it has a moment. In r²SCAN and TASK its carriers are neither clearly free nor clearly bound. In HSE06, r²SCAN, TASK and LAK a band edge isn't well defined.", "HSE06": 0.312, "r²SCAN": -0.204, "TASK": 0.039, "LAK": 0.26}], "agreement": {"margin": 0.01, "all methods": {"on_each_member's_sign": {"agree": 1, "disagree": 1}, "on_each_pair's_order": {"agree": 1, "disagree": 0}}, "r²SCAN against HSE06": {"on_each_member's_sign": {"agree": 1, "disagree": 1}, "on_each_pair's_order": {"agree": 1, "disagree": 0}, "mean_difference": -0.571, "mean_absolute_difference_as_percent_of_the_mean_size": 44.6, "mean_absolute_difference_in_changes_between_members_as_percent_of_their_mean_size": 5.7}, "TASK against HSE06": {"on_each_member's_sign": {"agree": 2, "disagree": 0}, "on_each_pair's_order": {"agree": 1, "disagree": 0}, "mean_difference": -0.171, "mean_absolute_difference_as_percent_of_the_mean_size": 13.3, "mean_absolute_difference_in_changes_between_members_as_percent_of_their_mean_size": 10.5}, "LAK against HSE06": {"on_each_member's_sign": {"agree": 2, "disagree": 0}, "on_each_pair's_order": {"agree": 1, "disagree": 0}, "mean_difference": -0.198, "mean_absolute_difference_as_percent_of_the_mean_size": 15.5, "mean_absolute_difference_in_changes_between_members_as_percent_of_their_mean_size": 15.1}}}, {"quantity": "the lattice's mean linear strain over the dopants' density, in Å³", "methods_and_checks": ["r²SCAN in VASP 6.6.1 (our patched build): the stress of an ordered supercell, relaxed at the undoped lattice, over the host's stiffness. Against measured lattices, for 17 dopants in Si, Ge, diamond, GaAs, GaSb and two oxides, the median error in the strain over the dopants' density was 0.25 Å³, or 9%, with every sign right, which passed our check. In those oxides, Nb's in SrTiO₃ was 1% too large, and Sn's in In₂O₃ 37% too small. It has no layered host."], "members": [{"member": "C", "note": "It lowers its site's symmetry to the point group m. In HSE06, r²SCAN, TASK and LAK it has a moment. In HSE06, r²SCAN, TASK and LAK other states lie between the host's edges, so the cell's own gap is narrower.", "r²SCAN": -1.82}, {"member": "Si", "note": "Another site or form lies close, and the other methods might prefer it. In HSE06, r²SCAN, TASK and LAK its carriers are neither clearly free nor clearly bound. In HSE06, r²SCAN, TASK and LAK a band edge isn't well defined.", "r²SCAN": -0.05}, {"member": "Ge", "note": "In HSE06, TASK and LAK it has a moment. In HSE06, r²SCAN, TASK and LAK its carriers are neither clearly free nor clearly bound. In HSE06, r²SCAN, TASK and LAK a band edge isn't well defined.", "r²SCAN": 2.03}, {"member": "Sn", "note": "In HSE06, r²SCAN, TASK and LAK it has a moment. In r²SCAN and TASK its carriers are neither clearly free nor clearly bound. In HSE06, r²SCAN, TASK and LAK a band edge isn't well defined.", "r²SCAN": 3.96}]}]}